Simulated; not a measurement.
{"material": "amorphous B₀.₈Si₀.₂O₁.₆ on Si₃Ge", "family": "amorphous insulators on silicon, germanium and other cubic channels", "design": {"channel": "Si3Ge", "host": "B", "guest": "Si", "share": 0.2, "nitrogen": 0}, "what": "one cell of amorphous B₀.₈Si₀.₂O₁.₆", "formula": "B40O80Si10", "method": "Quenched from the melt with the learned potential PET-MAD, which also gave the vibrations, and relaxed with its cell in r²SCAN (our DFT code). The gap with vibrations is from one snapshot, so its difference from the gap at rest is noisy. A gap is at Γ. It passes over one filled level for every 20 anions, and up to as many empty ones that are spread over fewer than ten atoms. The optical permittivity is from r²SCAN in VASP.", "check_against_measurements": {"summary": "This method failed its check, against internal photoemission from one group on 12 channels and photoemission from seven groups on silicon. Between channels, a change in the insulator's conduction edge over the channel's valence edge was 0.68 eV off (root mean square), where 0.5 was allowed and predicting no change gives 0.70. A change of insulator was 0.69 eV off for electrons, against 0.64, and 0.87 for holes, against 0.92. Without silica, both were about twice as far off as predicting no change. Against internal photoemission, the conduction edges of insulators other than silica lay 0.5 eV too low on silicon, on average, and 0.5 eV too high on germanium. Barriers for holes were 0.7 eV too high on average, and Al₂O₃'s and HfO₂'s on silicon 0.9 to 2.3 eV too high. Nine of the alloy channels weren't compared, SiGe among them. The channel's gap, which the barrier for electrons subtracts, is unchecked, as are the density, the permittivity and the bonds.", "properties": {}}, "caveats": ["By our own rule, a cell is partly crystallised if its cations' strongest Bragg peak is over half a perfect crystal's. Glassy ones have 0.15 to 0.4 of it, and some lie between.", "The hybrid's gaps of these glasses can miss those of real films by about 2 eV either way. Silica's is 9.9 eV against a measured 8.9 (Afanas'ev and Stesmans, 2000)."], "quench_ps": 13.8, "partly_crystallised": false, "density_g_cm3": 1.643, "optical_permittivity_zz": 1.965, "gap_ev": {"r2scan": 6.553, "hse06": 7.585, "dielectric_dependent_pbe0": 10.928, "dielectric_dependent_pbe0_with_vibrations": 10.44}, "cations": {"B": {"anions_around": 2.975, "median_bond_angstrom": 1.366}, "Si": {"anions_around": 4.0, "median_bond_angstrom": 1.617}}, "largest_force_left_ev_angstrom": 0.038, "structure_from_learned_potential": {"lattice_angstrom": [[12.538, 0.0, 0.0], [0.0, 12.538, 0.0], [0.0, 0.0, 12.538]], "sites_fractional": [["B", 0.7498, 0.1894, 0.1957], ["Si", 0.8378, 0.7226, 0.7873], ["B", 0.1641, 0.6841, 0.9014], ["O", 0.333, 0.9149, 0.9674], ["O", 0.3679, 0.0569, 0.5531], ["Si", 0.2444, 0.5599, 0.1349], ["B", 0.8271, 0.1908, 0.7109], ["O", 0.4022, 0.1479, 0.3963], ["B", 0.0762, 0.8676, 0.6165], ["O", 0.2209, 0.6881, 0.1396], ["O", 0.2319, 0.8592, 0.2089], ["B", 0.6156, 0.231, 0.0556], ["O", 0.3828, 0.7358, 0.9489], ["O", 0.6485, 0.4939, 0.0832], ["B", 0.5031, 0.3717, 0.2914], ["O", 0.9797, 0.3523, 0.1001], ["B", 0.2815, 0.0119, 0.969], ["O", 0.587, 0.3844, 0.222], ["O", 0.3007, 0.5311, 0.2475], ["O", 0.7066, 0.2275, 0.4808], ["O", 0.1339, 0.4957, 0.1244], ["O", 0.0943, 0.4281, 0.7535], ["Si", 0.0549, 0.438, 0.041], ["B", 0.7928, 0.7201, 0.4043], ["B", 0.156, 0.8925, 0.441], ["O", 0.1545, 0.9084, 0.5499], ["O", 0.0615, 0.9881, 0.0691], ["B", 0.4888, 0.8733, 0.4508], ["O", 0.5133, 0.9943, 0.067], ["Si", 0.4438, 0.1013, 0.0845], ["O", 0.4707, 0.9741, 0.4145], ["O", 0.7431, 0.2423, 0.6659], ["B", 0.2879, 0.3668, 0.5655], ["O", 0.1212, 0.1383, 0.643], ["O", 0.9123, 0.8265, 0.7846], ["O", 0.2004, 0.2515, 0.803], ["B", 0.6373, 0.4762, 0.1894], ["O", 0.2056, 0.7848, 0.9127], ["O", 0.1283, 0.3752, 0.9548], ["O", 0.4912, 0.8701, 0.2055], ["O", 0.2867, 0.2696, 0.6137], ["O", 0.9928, 0.2663, 0.8313], ["B", 0.9773, 0.5438, 0.4836], ["B", 0.0028, 0.8849, 0.8011], ["O", 0.8301, 0.1759, 0.8187], ["O", 0.3336, 0.0953, 0.0149], ["Si", 0.9927, 0.7605, 0.4521], ["B", 0.3637, 0.0276, 0.6569], ["B", 0.6472, 0.776, 0.7195], ["O", 0.7144, 0.7609, 0.8041], ["B", 0.523, 0.7898, 0.2712], ["B", 0.8439, 0.397, 0.4469], ["B", 0.3065, 0.8135, 0.9423], ["O", 0.4114, 0.1114, 0.2097], ["O", 0.7267, 0.7194, 0.3198], ["O", 0.4412, 0.2847, 0.2774], ["O", 0.0097, 0.6345, 0.4344], ["O", 0.3266, 0.5339, 0.039], ["O", 0.9162, 0.4741, 0.4264], ["O", 0.0556, 0.6798, 0.8944], ["B", 0.7646, 0.6849, 0.5951], ["O", 0.8094, 0.3358, 0.3631], ["O", 0.8772, 0.7894, 0.4028], ["B", 0.4132, 0.0571, 0.4544], ["B", 0.4858, 0.8723, 0.6598], ["O", 0.0766, 0.8986, 0.7207], ["O", 0.4154, 0.9435, 0.7018], ["O", 0.5453, 0.6439, 0.9475], ["B", 0.6241, 0.4242, 0.0018], ["B", 0.9139, 0.2083, 0.88], ["O", 0.3767, 0.3933, 0.508], ["B", 0.0867, 0.9802, 0.963], ["B", 0.983, 0.0805, 0.3958], ["O", 0.3073, 0.09, 0.7262], ["O", 0.2033, 0.4355, 0.5711], ["O", 0.682, 0.1672, 0.114], ["O", 0.1696, 0.0371, 0.2206], ["O", 0.0146, 0.5234, 0.584], ["Si", 0.0168, 0.1895, 0.5901], ["O", 0.2234, 0.594, 0.8924], ["Si", 0.9523, 0.2258, 0.1019], ["O", 0.9805, 0.5249, 0.9815], ["B", 0.0956, 0.0607, 0.144], ["B", 0.7494, 0.2824, 0.5645], ["O", 0.5528, 0.8273, 0.734], ["Si", 0.1051, 0.3299, 0.8377], ["Si", 0.2298, 0.1872, 0.6952], ["O", 0.916, 0.1843, 0.985], ["O", 0.8375, 0.6609, 0.6718], ["B", 0.247, 0.7529, 0.2242], ["O", 0.001, 0.7992, 0.5764], ["O", 0.2901, 0.7097, 0.3162], ["B", 0.4902, 0.7337, 0.9752], ["B", 0.507, 0.5487, 0.9105], ["O", 0.6559, 0.3208, 0.0089], ["B", 0.4209, 0.1794, 0.2939], ["O", 0.8056, 0.3753, 0.5479], ["B", 0.6554, 0.6527, 0.2718], ["O", 0.8559, 0.2059, 0.1841], ["O", 0.707, 0.1907, 0.297], ["O", 0.5114, 0.2027, 0.0409], ["O", 0.222, 0.951, 0.3778], ["B", 0.5125, 0.8916, 0.0996], ["O", 0.5141, 0.7953, 0.3796], ["O", 0.4056, 0.5387, 0.8686], ["B", 0.7414, 0.2512, 0.3791], ["O", 0.908, 0.1521, 0.6464], ["O", 0.488, 0.8445, 0.5555], ["O", 0.9586, 0.0114, 0.3319], ["O", 0.6741, 0.7416, 0.6187], ["O", 0.779, 0.6543, 0.4915], ["B", 0.3134, 0.6027, 0.3299], ["O", 0.0135, 0.935, 0.8968], ["O", 0.5389, 0.8119, 0.03], ["O", 0.0562, 0.1624, 0.1445], ["B", 0.3995, 0.4678, 0.4328], ["O", 0.1813, 0.022, 0.9274], ["O", 0.3469, 0.5642, 0.4255], ["B", 0.9728, 0.6125, 0.9178], ["O", 0.5642, 0.6962, 0.2306], ["O", 0.0291, 0.3166, 0.586], ["O", 0.0091, 0.1536, 0.4646], ["O", 0.4823, 0.4501, 0.3637], ["B", 0.2079, 0.9476, 0.2678], ["O", 0.6774, 0.5475, 0.2609], ["O", 0.5697, 0.4597, 0.9148], ["Si", 0.0859, 0.426, 0.625], ["B", 0.3205, 0.5614, 0.9321], ["O", 0.0901, 0.82, 0.3921], ["O", 0.8748, 0.6382, 0.8776]]}, "structure_after_r2scan": {"lattice_angstrom": [[12.95, -0.357, -0.243], [-0.357, 12.504, 0.04], [-0.243, 0.04, 12.459]], "sites_fractional": [["B", 0.7524, 0.1907, 0.1632], ["Si", 0.8337, 0.7199, 0.7857], ["B", 0.1525, 0.6865, 0.9052], ["O", 0.3239, 0.9205, 0.9796], ["O", 0.3719, 0.0558, 0.5652], ["Si", 0.2283, 0.5668, 0.1414], ["B", 0.8687, 0.1502, 0.6871], ["O", 0.3951, 0.1467, 0.4063], ["B", 0.073, 0.8693, 0.6311], ["O", 0.2091, 0.6948, 0.1473], ["O", 0.2209, 0.8652, 0.2213], ["B", 0.6085, 0.2446, 0.0418], ["O", 0.3674, 0.7434, 0.9552], ["O", 0.6214, 0.5057, 0.0814], ["B", 0.4894, 0.3849, 0.2945], ["O", 0.9863, 0.337, 0.0783], ["B", 0.2762, 0.0162, 0.9787], ["O", 0.5671, 0.3931, 0.2228], ["O", 0.2745, 0.5362, 0.2596], ["O", 0.7338, 0.1999, 0.4518], ["O", 0.1218, 0.4987, 0.115], ["O", 0.1117, 0.4022, 0.7322], ["Si", 0.055, 0.4318, 0.0234], ["B", 0.7811, 0.7287, 0.4027], ["B", 0.1517, 0.8958, 0.4589], ["O", 0.1552, 0.9036, 0.569], ["O", 0.073, 0.9801, 0.0807], ["B", 0.4848, 0.8772, 0.4596], ["O", 0.5049, 0.0059, 0.0788], ["Si", 0.4399, 0.1106, 0.0942], ["O", 0.4652, 0.9776, 0.4237], ["O", 0.7854, 0.1916, 0.6362], ["B", 0.313, 0.3693, 0.5703], ["O", 0.1598, 0.1461, 0.6404], ["O", 0.9095, 0.8255, 0.7873], ["O", 0.2255, 0.2504, 0.8143], ["B", 0.616, 0.4868, 0.1882], ["O", 0.1952, 0.7883, 0.9213], ["O", 0.1334, 0.3788, 0.9432], ["O", 0.4768, 0.8746, 0.212], ["O", 0.3255, 0.2826, 0.6355], ["O", 0.0215, 0.2383, 0.8217], ["B", 0.9834, 0.5425, 0.4808], ["B", 0.9999, 0.8827, 0.8108], ["O", 0.868, 0.133, 0.7954], ["O", 0.3298, 0.1013, 0.0251], ["Si", 0.9802, 0.7702, 0.4621], ["B", 0.3807, 0.0314, 0.6711], ["B", 0.6493, 0.7772, 0.7226], ["O", 0.7167, 0.7553, 0.8061], ["B", 0.5121, 0.7963, 0.2783], ["B", 0.8551, 0.3874, 0.4346], ["B", 0.2948, 0.8187, 0.9516], ["O", 0.4114, 0.1216, 0.2188], ["O", 0.7189, 0.7333, 0.3138], ["O", 0.4288, 0.2941, 0.2995], ["O", 0.0006, 0.6461, 0.4498], ["O", 0.3126, 0.5477, 0.0519], ["O", 0.9128, 0.48, 0.4223], ["O", 0.0475, 0.6791, 0.8897], ["B", 0.7516, 0.6901, 0.592], ["O", 0.8171, 0.3347, 0.344], ["O", 0.8691, 0.7947, 0.4088], ["B", 0.4104, 0.0567, 0.4649], ["B", 0.4949, 0.8774, 0.6698], ["O", 0.075, 0.8994, 0.7359], ["O", 0.4347, 0.9502, 0.7148], ["O", 0.5241, 0.659, 0.9482], ["B", 0.5994, 0.4396, 0.9949], ["B", 0.9434, 0.1754, 0.8645], ["O", 0.3955, 0.4081, 0.5139], ["B", 0.0883, 0.9768, 0.9727], ["B", 0.9843, 0.0768, 0.3891], ["O", 0.3334, 0.0956, 0.7412], ["O", 0.2209, 0.4171, 0.557], ["O", 0.6868, 0.1819, 0.0757], ["O", 0.1515, 0.0342, 0.2499], ["O", 0.0429, 0.5057, 0.5639], ["Si", 0.0549, 0.1693, 0.5753], ["O", 0.2079, 0.5981, 0.9012], ["Si", 0.9583, 0.2097, 0.0884], ["O", 0.9789, 0.51, 0.9588], ["B", 0.0927, 0.0551, 0.1584], ["B", 0.783, 0.2455, 0.5406], ["O", 0.5634, 0.8315, 0.741], ["Si", 0.1243, 0.3173, 0.8303], ["Si", 0.2628, 0.1937, 0.7069], ["O", 0.9381, 0.1562, 0.971], ["O", 0.8262, 0.6643, 0.6663], ["B", 0.2359, 0.7588, 0.2342], ["O", 0.9913, 0.8088, 0.5868], ["O", 0.2778, 0.7158, 0.3275], ["B", 0.473, 0.7454, 0.9798], ["B", 0.4829, 0.562, 0.9122], ["O", 0.6355, 0.3399, 0.9946], ["B", 0.4147, 0.1858, 0.3063], ["O", 0.8336, 0.3451, 0.5342], ["B", 0.6424, 0.6653, 0.2707], ["O", 0.8565, 0.1932, 0.1563], ["O", 0.7108, 0.1947, 0.263], ["O", 0.5064, 0.2134, 0.0498], ["O", 0.2249, 0.9444, 0.3974], ["B", 0.4997, 0.9012, 0.1076], ["O", 0.5073, 0.8007, 0.3875], ["O", 0.3807, 0.5466, 0.8792], ["B", 0.7547, 0.2421, 0.3519], ["O", 0.9513, 0.1215, 0.6291], ["O", 0.4874, 0.8479, 0.5651], ["O", 0.9142, 0.0463, 0.327], ["O", 0.6688, 0.7467, 0.6195], ["O", 0.7574, 0.6617, 0.487], ["B", 0.2999, 0.6092, 0.3398], ["O", 0.0115, 0.9297, 0.9091], ["O", 0.5232, 0.8253, 0.0354], ["O", 0.0535, 0.1541, 0.1511], ["B", 0.4014, 0.483, 0.4339], ["O", 0.1784, 0.0231, 0.9348], ["O", 0.3455, 0.5737, 0.4321], ["B", 0.9677, 0.6047, 0.9066], ["O", 0.5513, 0.7063, 0.2363], ["O", 0.0488, 0.2959, 0.5535], ["O", 0.0576, 0.1083, 0.4589], ["O", 0.4696, 0.4723, 0.3539], ["B", 0.1997, 0.9465, 0.2877], ["O", 0.6597, 0.5603, 0.2586], ["O", 0.5437, 0.4762, 0.9087], ["Si", 0.1058, 0.4051, 0.6027], ["B", 0.3029, 0.5707, 0.9433], ["O", 0.071, 0.841, 0.4035], ["O", 0.8713, 0.6297, 0.8701]]}, "run_times": ["r²SCAN and HSE06 on the channel's crystal in our DFT code (8 atoms): 120 s on 16 vCPUs (Intel Xeon).", "melt, quench and vibrations of the glass with PET-MAD, 6 runs (130 atoms): 3,027 to 3,882 s each on 4 vCPUs (AMD EPYC).", "r²SCAN relaxation of the glass in our DFT code, 6 runs (130 atoms): 197 to 810 s each on 16 vCPUs (AMD EPYC, Intel Xeon).", "levels of the glass in our DFT code, once with HSE06 and twice with dielectric-dependent PBE0, 6 runs (130 atoms): 247 to 446 s each on 16 vCPUs (AMD EPYC).", "melt and quench of the insulator on the channel with PET-MAD, 10 runs (247 atoms): 653 to 1,836 s each on 16 vCPUs (AMD EPYC, Intel Xeon).", "r²SCAN relaxation of the stack in our DFT code, 10 runs (247 atoms): 145 to 438 s each on 16 vCPUs (AMD EPYC, Intel Xeon)."]}